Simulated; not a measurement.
{"property": "formation energy and charge levels of a defect in a 2D semiconductor or insulator", "host": "monolayer WSe₂ (2H)", "formula": "WSe2", "defect": "Re on a site of W beside an adatom of H", "symbol": "Re_W–H_ad", "series": ["Atoms on a site of W, beside an adatom of H, in monolayer WSe₂, with what is put in changing", "Monolayers with Re on the site of a cation beside H as an adatom, with the host changing"], "method": "Plane-wave PAW DFT in our DFT code, on a free-standing monolayer that repeats only in its plane, with no symmetry and no vibrations. r²SCAN+rVV10 made 115 rough relaxations in a cell of 48 sites at one k-point, from different sites, remade bonds, random moves and net spins, and from the lowest neutral shapes among 120 relaxations in the learned potential PET-MAD and in another. r²SCAN+rVV10 relaxed the lowest few at each charge in the main cell of 108 sites at Γ, and HSE06, which has no dispersion here, relaxed the lowest few of those, and each charge's shape at the next. r²SCAN+rVV10 also tried HSE06's lowest. rev-vdW-DF2 relaxed only r²SCAN+rVV10's lowest, or failing that HSE06's. Each of these three functionals has its own lattice, which is held. Forces were brought under 0.025 eV/Å. The charges from −2 to +2 were tried. The screened hybrid is a single point on HSE06's structure. It is r²SCAN with a share of exact exchange that follows the sheet's calculated screening, from 6% at short range to 100% at long range. Spin–orbit coupling is only in the values that name it, which are single points with any moment along the normal. Each listed charge's lowest state in the main cell was tested by our DFT code's search for lower electronic states. A charged cell is corrected to a lone defect by our own form of the dielectric-slab correction (after Komsa and others, Phys. Rev. X 4, 031044), with r²SCAN+rVV10's static polarisabilities and the far atoms' potentials.", "lab_check_and_known_error": "This kind missed its lab check for levels, sites and ionisation energies, and passed it for the type of doping. The levels were measured by tunnelling in Mo and W dichalcogenides on substrates, while these sheets are free, and are themselves uncertain by 0.1 to 0.35 eV. With spin–orbit shifts added, HSE06's one-electron levels missed 21 measured depths by 0.30 eV on average (14% of the gap, against a mark of 10%), mostly by being shallower, and ordered 87% of clearly different pairs rightly. Its charge transition levels missed 12 by 0.29 eV (15%), the screened hybrid's by 0.27 (14%), and both ordered only 55% rightly. HSE06 had the measured type of doping in 24 of 26 cases, and the site, shape or spin in 10 of 14, some of them measured on thicker crystals, and two hosts' ionisation energies missed by 3% on average. Before doubtful measurements were set aside those were 25 of 29, 10 of 15 and, for three hosts, 6%. No formation energy was checked against a measurement. In r²SCAN+rVV10, and mostly in Mo and W dichalcogenides, a cell about twice as large moved formation energies and levels by 0.02 eV on average (under 1% of the mean energy or gap), though a shallow carrier's can move by 0.2. In that functional VASP repeated 49 formation energies to 0.02 eV on average (0.7% of their mean size), and 99 levels to under 0.01 eV (0.3% of the gap). In 59 cases from across this kind, a search with three times the starts found an HSE06 state that was over 0.1 eV lower (4% of a typical gap) at 10 of 195 charges, by up to 0.85 eV, though at none in a Mo or W dichalcogenide.", "definitions": "A defect counts as named while its guests stay near their sites and no other atom leaves its own by most of a bond. Other defects of the same atoms, such as swaps, weren't searched in full. Charge transition levels are thermodynamic, between the lowest shapes and spins found at each charge, and include the weakly screened energy of charging a sheet in vacuum. Of the band gaps, only the screened hybrid's and G₀W₀'s have that energy too, so a level just beyond another method's edge (a negative depth) can be inside a free sheet's gap. The screened hybrid's depths can be a few tenths of an eV too large, as its gap is mostly wider than G₀W₀'s and lacks spin–orbit coupling. A substrate or a dielectric would narrow the gap, and make donors and acceptors shallower. A carrier spreads over the cell if its mean weight on the outer half of the atoms is over 60% of that on all. A charge that is only such a carrier isn't counted, and a method that doesn't hold a charge has no value for its levels. A defect that is positive at mid-gap acts as a donor, and one that is negative as an acceptor, while a neutral one may still be a deep trap. There two charges are given where a level lies within 0.1 eV, and a neutral defect's spread carrier counts as given up. The screening length is 2π times the in-plane polarisability. One-electron levels are Kohn–Sham eigenvalues above that method's valence band, aligned by the far atoms with no charge correction. They're among the ten bands on either side of the last filled one, less those that spread over the cell. Without spin or spin–orbit coupling each holds two electrons. HSE06's solid reservoirs have r²SCAN+rVV10's cells, which are scaled to its own minimum unless they hold layers, chains or molecules. In a limit that is rich in one of the host's elements, the monolayer sets the other's, and no further compound is considered. A method in which the monolayer is unstable against its elements has no such limits. Heights count from the bent sheet, and nearest atoms are in Å from the defect's middle, with z along the normal. Moments are Hirshfeld's. A small v is a vacancy.", "notes": ["HSE06 suits metals poorly, so its formation energies that rest on metallic Re are less sure, though the levels don't rest on that. In HSE06, r²SCAN+rVV10 and rev-vdW-DF2 that metal has a cohesion of about 6.8, 8.0 and 8.1 eV an atom.", "In HSE06 and r²SCAN+rVV10 neutral Re_W–H_ad is metastable, since the same atoms are lower as another defect, which is described at the end. No barrier between them was calculated, and no other neutral value is of that form.", "In HSE06 the level to the charge -2 lies well inside the conduction band, and isn't listed.", "In the screened hybrid the charge +2 is stable over less than 0.15 eV, which is within the method's error.", "In the screened hybrid the charge -1 is stable over less than 0.15 eV, which is within the method's error."], "host_values": {"lattice_constants_Å": {"HSE06": [3.287], "r²SCAN+rVV10": [3.299], "rev-vdW-DF2": [3.304]}, "bonds_in_HSE06_Å": {"W–Se": [2.52]}, "band_gap_eV": {"HSE06": 2.08, "screened hybrid": 2.58, "r²SCAN+rVV10": 1.7, "rev-vdW-DF2": 1.6, "r²SCAN+rVV10 with spin–orbit coupling": 1.41, "G₀W₀ from r²SCAN, on HSE06's structure": 2.35}, "valence_band_from_the_vacuum_eV": {"HSE06": -5.47, "screened hybrid": -5.77, "r²SCAN+rVV10": -5.34, "rev-vdW-DF2": -5.31, "r²SCAN+rVV10 with spin–orbit coupling": -5.09}, "static_screening_length_in_r²SCAN+rVV10_Å": 44.1, "formation_energy_eV_per_formula_unit": {"HSE06": -1.94, "r²SCAN+rVV10": -1.62, "rev-vdW-DF2": -1.48}}, "formation_energy_when_neutral_eV": {"caution": "Some of these results are doubtful; see the notes after them.", "from hcp Re, H₂ gas and bcc W": {"HSE06": 2.51, "r²SCAN+rVV10": 2.56, "rev-vdW-DF2": 2.48}, "on the two limits": "They are lower bounds, since a guest's own compounds with the host's elements may form first, which can raise them by several eV.", "W-rich, with Re from hcp Re and H from H₂ gas": {"HSE06": 2.51, "r²SCAN+rVV10": 2.56, "rev-vdW-DF2": 2.48}, "Se-rich, with Re from hcp Re and H from H₂ gas": {"HSE06": 0.56, "r²SCAN+rVV10": 0.94, "rev-vdW-DF2": 1.0}, "notes_on_the_results": {"caution": ["At the charge 0 the same atoms were 0.4 eV lower as another defect, in HSE06, which isn't counted."]}}, "energy_to_part_it_into_its_two_neutral_defects_eV": {"HSE06": 1.02, "r²SCAN+rVV10": 0.96, "rev-vdW-DF2": 1.04}, "charge_with_the_Fermi_level_at_mid_gap": {"HSE06": "0", "screened hybrid": "0", "r²SCAN+rVV10": "0", "rev-vdW-DF2": "0"}, "charges_stable_within_the_gap": {"HSE06": [1, 0], "screened hybrid": [2, 1, 0, -1]}, "charge_transition_levels": [{"transition": "(+2/+1)", "caution": "Some of these results are doubtful; see the notes after them.", "from_the_vacuum_eV": {"HSE06": -5.59, "screened hybrid": -5.65, "r²SCAN+rVV10": -5.64, "rev-vdW-DF2": -5.63, "r²SCAN+rVV10 with spin–orbit coupling": -5.64}, "above_the_valence_band_eV": {"HSE06": -0.12, "screened hybrid": 0.12, "r²SCAN+rVV10": -0.3, "rev-vdW-DF2": -0.32, "r²SCAN+rVV10 with spin–orbit coupling": -0.55}, "below_the_conduction_band_eV": {"HSE06": 2.2, "screened hybrid": 2.46, "r²SCAN+rVV10": 2.0, "rev-vdW-DF2": 1.92, "r²SCAN+rVV10 with spin–orbit coupling": 1.97}, "notes_on_the_results": {"caution": ["At the charge +2 the same atoms were 0.6 eV lower as another defect, in r²SCAN+rVV10's rough search, which isn't counted. At the charge +1 the same atoms were 0.7 eV lower as another defect, in r²SCAN+rVV10's rough search, which isn't counted."]}}, {"transition": "(+1/0)", "caution": "Some of these results are doubtful; see the notes after them.", "from_the_vacuum_eV": {"HSE06": -5.08, "screened hybrid": -5.07, "r²SCAN+rVV10": -5.08, "rev-vdW-DF2": -5.22, "r²SCAN+rVV10 with spin–orbit coupling": -5.07}, "above_the_valence_band_eV": {"HSE06": 0.39, "screened hybrid": 0.69, "r²SCAN+rVV10": 0.26, "rev-vdW-DF2": 0.1, "r²SCAN+rVV10 with spin–orbit coupling": 0.02}, "below_the_conduction_band_eV": {"HSE06": 1.68, "screened hybrid": 1.88, "r²SCAN+rVV10": 1.44, "rev-vdW-DF2": 1.5, "r²SCAN+rVV10 with spin–orbit coupling": 1.4}, "notes_on_the_results": {"caution": ["At the charge +1 the same atoms were 0.7 eV lower as another defect, in r²SCAN+rVV10's rough search, which isn't counted. At the charge 0 the same atoms were 0.4 eV lower as another defect, in HSE06, which isn't counted."]}}, {"transition": "(0/-1)", "caution": "Some of these results are doubtful; see the notes after them.", "from_the_vacuum_eV": {"HSE06": -3.26, "screened hybrid": -3.31, "r²SCAN+rVV10": -3.37, "rev-vdW-DF2": -3.43, "r²SCAN+rVV10 with spin–orbit coupling": -3.38}, "above_the_valence_band_eV": {"HSE06": 2.21, "screened hybrid": 2.46, "r²SCAN+rVV10": 1.98, "rev-vdW-DF2": 1.88, "r²SCAN+rVV10 with spin–orbit coupling": 1.7}, "below_the_conduction_band_eV": {"HSE06": -0.14, "screened hybrid": 0.12, "r²SCAN+rVV10": -0.28, "rev-vdW-DF2": -0.28, "r²SCAN+rVV10 with spin–orbit coupling": -0.29}, "notes_on_the_results": {"caution": ["At the charge 0 the same atoms were 0.4 eV lower as another defect, in HSE06, which isn't counted. At the charge -1 the same atoms were 0.4 eV lower as another defect, in r²SCAN+rVV10's rough search, which isn't counted."]}}], "agreement_of_the_methods": "HSE06, r²SCAN+rVV10 and rev-vdW-DF2 agree on the sign of the formation energy from the elements, and span 0.08 eV, or 3% of the largest. HSE06, screened hybrid, r²SCAN+rVV10 and rev-vdW-DF2 agree on its charge at mid-gap. From the vacuum, the 4 functionals' (+2/+1) levels span 0.06 eV, or 3% of HSE06's gap. From the vacuum, the 4 functionals' (+1/0) levels span 0.15 eV, or 7% of HSE06's gap. From the vacuum, the 4 functionals' (0/-1) levels span 0.17 eV, or 8% of HSE06's gap.", "states": [{"charge": 2, "method": "HSE06", "net_spin_μB": 0, "structure": "One Re lies on a site of W, with 6 Se at 2.48 and 2.50 (×5) Å and 6 W at 3.28 (×4) and 3.30 (×2) Å. One H lies 0.15 Å beyond the sheet's outer plane of atoms, bridging two atoms, with 1 Se at 1.71 Å and 1 W at 1.80 Å. The Re and the H are 4.07 Å apart.", "Bader_charges_e": ["Re +0.66", "H -0.07"], "one_electron_levels_in_the_gap_eV": {"HSE06": ["1.62: empty, 50% on W, 27% on Se, 21% on Re", "1.82: empty, 54% on W, 29% on Se, 15% on Re", "1.92: empty, 51% on W, 35% on Se, 12% on Re", "1.97: empty, 47% on W, 36% on Se, 17% on Re", "2.05: empty, 58% on W, 38% on Se"], "r²SCAN+rVV10 with spin–orbit coupling": ["0.95 (×2): empty", "1.12 (×2): empty", "1.22 (×2): empty", "1.32 (×2): empty", "1.41 (×2): empty"]}, "charge_correction_eV": 2.96, "nearest_atoms": ["Re 0.97 1.54 0.03", "H -0.97 -1.54 1.85", "Se -2.48 -2.35 1.77", "W -0.69 -1.32 0.08", "Se 1.04 -2.30 1.71", "Se -0.67 0.68 1.68", "Se -0.67 0.58 -1.59", "Se 2.59 0.59 -1.63", "Se 0.96 3.41 -1.64", "Se 2.61 0.61 1.67", "Se 0.97 3.44 1.66", "W 4.25 1.53 0.01", "W 2.61 -1.30 0.03", "W 2.61 4.38 0.00", "W -0.68 4.38 0.01", "W -2.34 1.55 0.03", "W -2.32 -4.18 0.05", "W -3.98 -1.30 0.05", "Se -0.67 -5.14 1.70", "Se -3.99 0.61 1.70", "W 0.97 -4.17 0.03", "Se -2.33 -2.26 -1.60"], "next_states_found": [{"higher_by_eV": {"HSE06": 0.16}, "net_spin_μB": 0, "structure": "One Re lies 0.07 Å sideways from a site of W, with 6 Se at 2.46, 2.50 (×4) and 2.53 Å and 6 W at 3.23 (×2), 3.27 (×2) and 3.43 (×2) Å. One H lies 1.31 Å beyond the sheet's outer plane of atoms, in line with a site of Se along the normal, with 1 Se at 1.48 Å. The Re and the H are 3.48 Å apart."}]}, {"charge": 1, "method": "HSE06", "net_spin_μB": 1, "structure": "One Re lies 0.09 Å along the normal and 0.08 Å sideways from a site of W, with 6 Se at 2.47 (×3), 2.50 (×2) and 2.85 Å and 6 W at 3.23 (×2), 3.27 (×2) and 3.36 (×2) Å. One H lies 1.16 Å beyond the sheet's outer plane of atoms, leaning from its nearest atom, with 1 Se at 1.52 Å. The Re and the H are 4.37 Å apart.", "largest_moments_μB": ["Re 0.70", "Se 0.09", "H 0.09"], "Bader_charges_e": ["Re +0.62", "H -0.06"], "one_electron_levels_in_the_gap_eV": {"HSE06": ["1.84: up, empty, 61% on W, 22% on Se, 16% on Re", "1.92: up, empty, 42% on W, 38% on Se, 20% on Re", "1.11: down, empty, 37% on Re, 33% on Se, 20% on W, 11% on H"], "r²SCAN+rVV10 with spin–orbit coupling": ["0.47: empty", "1.20: empty", "1.25: empty", "1.30: empty", "1.33: empty"]}, "charge_correction_eV": 0.76, "nearest_atoms": ["Re 1.40 0.81 -0.07", "H -1.40 -0.81 2.87", "Se -0.40 -0.23 1.87", "Se -0.30 -0.17 -1.57", "Se 1.33 2.68 -1.69", "Se 2.99 -0.19 -1.69", "Se 1.35 2.64 1.63", "Se 2.96 -0.15 1.63", "Se -3.64 -0.18 1.70", "Se -1.97 -3.06 1.70", "W 2.98 3.62 -0.02", "W 4.63 0.77 -0.02", "W -1.95 0.76 0.08", "W -0.31 -2.07 0.08", "W -0.30 3.60 0.01", "W 2.97 -2.06 0.01", "Se -1.95 2.69 1.70", "Se 1.36 -3.03 1.70", "W -3.60 -2.08 0.04"], "next_states_found": [{"higher_by_eV": {"HSE06": 0.21}, "net_spin_μB": 1, "structure": "One Re lies on a site of W, with 6 Se at 2.50 (×3), 2.51 (×2) and 2.53 Å and 6 W at 3.27 (×2), 3.29 (×3) and 3.34 Å. One H lies 1.12 Å beyond the sheet's outer plane of atoms, leaning from its nearest atom, with 1 Se at 1.55 Å. The Re and the H are 3.18 Å apart."}, {"higher_by_eV": {"HSE06": 0.33}, "net_spin_μB": 1, "structure": "One Re lies 0.17 Å sideways from a site of W, with 6 Se at 2.47 (×2) and 2.52 (×4) Å and 6 W at 3.14, 3.17, 3.25, 3.32, 3.45 and 3.54 Å. One H lies 0.13 Å beyond the sheet's outer plane of atoms, with 1 W at 1.75 Å. The Re and the H are 4.18 Å apart."}]}, {"charge": 0, "method": "HSE06", "net_spin_μB": 0, "structure": "One Re lies 0.16 Å along the normal and 0.08 Å sideways from a site of W, with 6 Se at 2.46 (×3), 2.50 (×2) and 2.98 Å and 6 W at 3.22 (×2), 3.29 (×2) and 3.34 (×2) Å. One H lies 1.17 Å beyond the sheet's outer plane of atoms, leaning from its nearest atom, with 1 Se at 1.54 Å. The Re and the H are 4.52 Å apart.", "Bader_charges_e": ["Re +0.57", "H -0.15"], "one_electron_levels_in_the_gap_eV": {"HSE06": ["0.37: filled, 38% on Re, 32% on Se, 22% on W, 7% on H"], "r²SCAN+rVV10 with spin–orbit coupling": ["0.27 (×2): filled"]}, "nearest_atoms": ["Re 1.45 0.84 -0.15", "H -1.45 -0.84 2.88", "Se -0.38 -0.22 1.95", "Se 2.96 -0.11 1.59", "Se 1.38 2.62 1.59", "Se -0.26 -0.15 -1.60", "Se 1.36 2.73 -1.72", "Se 3.05 -0.19 -1.72", "Se -1.93 -3.03 1.70", "Se -3.59 -0.15 1.70", "W 3.01 3.64 -0.05", "W 4.66 0.79 -0.05", "W -0.27 -2.01 0.09", "W -1.88 0.77 0.09", "W -0.26 3.64 0.00", "W 3.02 -2.04 0.00", "W -3.56 -2.05 0.04", "Se 1.41 -3.00 1.69", "Se -1.89 2.72 1.69"]}, {"charge": -1, "method": "HSE06", "net_spin_μB": 1, "structure": "One Re lies 0.17 Å along the normal and 0.28 Å sideways from a site of W, with 6 Se at 2.45 (×2), 2.48 (×2), 2.55 and 3.04 Å and 6 W at 3.04, 3.11, 3.18, 3.37, 3.52 and 3.66 Å. One H lies 1.14 Å beyond the sheet's outer plane of atoms, leaning from its nearest atom, with 1 Se at 1.54 Å. The Re and the H are 4.57 Å apart.", "largest_moments_μB": ["Re 0.54", "W 0.17", "Se 0.07", "W 0.05"], "Bader_charges_e": ["Re +0.58", "H -0.16"], "one_electron_levels_in_the_gap_eV": {"HSE06": ["0.52: up, filled, 41% on Re, 32% on Se, 21% on W, 6% on H", "1.33: up, filled, 40% on W, 34% on Se, 26% on Re", "0.21: down, filled, 61% on W, 31% on Se, 8% on Re", "0.72: down, filled, 41% on Re, 31% on Se, 20% on W, 7% on H"], "r²SCAN+rVV10 with spin–orbit coupling": ["0.39: filled", "0.51: filled", "1.14: filled"]}, "charge_correction_eV": 0.74, "nearest_atoms": ["Re 1.42 0.96 -0.16", "H -1.42 -0.96 2.86", "Se -0.39 -0.34 1.91", "Se -0.25 -0.26 -1.51", "Se 2.86 -0.22 1.58", "Se 1.32 2.76 -1.81", "Se 1.35 2.63 1.64", "Se 2.94 -0.28 -1.68", "Se -2.00 -3.16 1.73", "Se -3.62 -0.25 1.71", "W 2.94 3.60 -0.06", "W -0.27 3.57 -0.03", "W 4.59 0.69 -0.04", "W -0.34 -2.23 0.10", "W -1.93 0.66 0.10", "W 2.94 -2.21 0.01", "Se 1.34 -3.15 1.72", "W -3.60 -2.16 0.05", "Se -1.91 2.62 1.68", "Se 4.60 2.60 -1.70"]}], "lowest_neutral_shapes_of_the_search": [{"method": "r²SCAN+rVV10, roughly, in the small cell", "above_the_lowest_eV": 0.0, "net_spin_μB": 0, "structure": "One Re lies 0.16 Å along the normal and 0.07 Å sideways from a site of W, with 6 Se at 2.46 (×2), 2.48, 2.51 (×2) and 2.97 Å and 6 W at 3.24 (×2), 3.29, 3.31 and 3.34 (×2) Å. One H lies 1.18 Å beyond the sheet's outer plane of atoms, leaning from its nearest atom, with 1 Se at 1.56 Å. The Re and the H are 4.51 Å apart."}, {"method": "r²SCAN+rVV10, roughly, in the small cell", "above_the_lowest_eV": 0.51, "net_spin_μB": 0, "structure": "One Re lies 0.06 Å along the normal and 0.06 Å sideways from a site of W, with 6 Se at 2.51 (×4), 2.53 and 2.55 Å and 6 W at 3.21, 3.27, 3.30, 3.32 and 3.35 (×2) Å. One H lies 1.16 Å beyond the sheet's outer plane of atoms, leaning from its nearest atom, with 1 Se at 1.61 Å. The Re and the H are 3.18 Å apart."}, {"method": "r²SCAN+rVV10, roughly, in the small cell", "above_the_lowest_eV": 0.62, "net_spin_μB": 0, "structure": "One Re lies 0.21 Å along the normal and 0.13 Å sideways from a site of W, with 5 Se at 2.45 (×2), 2.46 and 2.51 (×2) Å and 6 W at 3.20 (×2), 3.30 (×2) and 3.41 (×2) Å. From it, that site's other neighbours are 1 Se at 3.42 Å. One H lies 2.22 Å along the normal and 0.90 Å sideways from a site of W, with 1 Se at 1.46 Å. The Re and the H are 2.66 Å apart."}, {"method": "r²SCAN+rVV10, roughly, in the small cell", "above_the_lowest_eV": 0.95, "net_spin_μB": 0, "structure": "One Re lies 0.31 Å sideways from a site of W, with 6 Se at 2.46 (×2) and 2.55 (×4) Å and 6 W at 2.95, 3.06, 3.21, 3.38, 3.61 and 3.72 Å. One H lies 0.12 Å beyond the sheet's outer plane of atoms, leaning from its nearest atom, with 1 W at 1.72 Å. The Re and the H are 4.32 Å apart."}], "the_same_neutral_atoms_as_another_defect": {"lower_by_eV": {"HSE06": 0.38, "r²SCAN+rVV10": 0.37}, "method": "HSE06", "net_spin_μB": 0, "structure": "One Re lies 0.36 Å sideways from a site of W, with 6 Se at 2.44 (×2) and 2.56 (×4) Å and 6 W at 2.99 (×2), 3.27 (×2) and 3.70 (×2) Å. One H lies in the sheet's middle plane, bridging two atoms, with 2 W at 1.81 Å. The Re and the H are 2.49 Å apart."}, "run_times": ["r²SCAN+rVV10 single point in our DFT code (48 atoms): 18 s on 4 vCPUs (AMD EPYC).", "r²SCAN+rVV10 rough relaxations of the search, up to eight in turn, in our DFT code, 20 runs (49 atoms): 73 to 5,902 s each on 4 vCPUs (AMD EPYC, Intel Xeon).", "relaxations with a learned potential, and not DFT (49 atoms): 16 s on one shared H100.", "relaxations with the learned potential PET-MAD, and not DFT (49 atoms): 164 s on 16 vCPUs (AMD EPYC).", "r²SCAN+rVV10 single point in our DFT code, 7 runs (108 to 109 atoms): 47 to 192 s each on 16 vCPUs (AMD EPYC, Intel Xeon).", "r²SCAN+rVV10 relaxation in our DFT code, 16 runs (109 atoms): 67 to 520 s each on 16 vCPUs (AMD EPYC, Intel Xeon).", "HSE06 single point in our DFT code (108 atoms): 17 s on one H200.", "HSE06 relaxation in our DFT code, 11 runs (109 atoms): 13 to 31 s each on one H200.", "HSE06 relaxation in our DFT code, 3 runs (109 atoms): 519 to 2,734 s each on 16 vCPUs (AMD EPYC, Intel Xeon).", "r²SCAN+rVV10 search for a lower electronic state in our DFT code, 6 runs (109 atoms): 286 to 2,457 s each on 16 vCPUs (AMD EPYC, Intel Xeon).", "HSE06 search for a lower electronic state in our DFT code, 5 runs (109 atoms): 46 to 78 s each on one H200.", "screened hybrid single point in our DFT code (108 atoms): 36 s on one H200.", "screened hybrid single point with a search for a lower electronic state in our DFT code, 4 runs (109 atoms): 53 to 129 s each on one H200.", "rev-vdW-DF2 single point in our DFT code (108 atoms): 42 s on 16 vCPUs (AMD EPYC).", "rev-vdW-DF2 relaxation with a search for a lower electronic state in our DFT code, 5 runs (109 atoms): 127 to 255 s each on 16 vCPUs (AMD EPYC, Intel Xeon).", "r²SCAN+rVV10 spin–orbit single point in our DFT code (108 atoms): 15 s on one H200.", "r²SCAN+rVV10 spin–orbit single point with a search for a lower electronic state in our DFT code, 4 runs (109 atoms): 22 to 40 s each on one H200.", "HSE06 search for a lower electronic state in our DFT code (109 atoms): 5,605 s on 32 vCPUs (AMD EPYC 9755).", "screened hybrid single point with a search for a lower electronic state in our DFT code (109 atoms): 75 s on one H100.", "r²SCAN+rVV10 spin–orbit single point with a search for a lower electronic state in our DFT code (109 atoms): 30 s on one H100."]}